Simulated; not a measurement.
{"formula": "Ga2Se5", "space_group": "C2/m", "property": "phonon spectrum", "method": {"name": "harmonic phonons by finite displacements in r²SCAN+rVV10", "program": "Our DFT code for the forces and phonopy 4.13 for the interpolation, with our own scripts for the force constants and sums", "known_error": "In our tests of r²SCAN, 11 of 136 crystals with a measured structure had an imaginary mode, and in 7 crystals whose lowest mode was at 20i to 73i cm⁻¹, VASP's lay within 9 cm⁻¹ of it."}, "notes": ["The force constants are from frozen waves at 14 distinct wavevectors, on a superlattice that is at least 15 Å across.", "The LO–TO splitting is from Born charges and ε∞ found by perturbation theory in our DFT code with r²SCAN.", "The zone's boundary is listed only where a wave doubles the cell.", "The dispersion's lines are in the reciprocal axes of the conventional cell, and run from Γ up to the wave that doubles the primitive cell. A point with * is interpolated, which is least sure for the lowest branches, and can make a real mode imaginary. At ζ = 0 the longitudinal modes have their shift for that direction.", "A negative frequency is an imaginary one.", "Wavevectors q are in the reciprocal axes of the conventional cell.", "The remaining notes are on the crystal's structure and ground state.", "The gap in r²SCAN+rVV10 is typically 20 to 30% too narrow, by our tests."], "caution": "Some of these results are doubtful; see the notes after them.", "values": {"has_imaginary_modes": true, "most_imaginary_frequency_cm-1": -67, "most_imaginary_at": "Γ", "highest_frequency_cm-1": 314, "optical_frequencies_at_gamma_cm-1": [-67, 59, 64, 68, 91, 114, 135, 143, 162, 164, 188, 194, 199, 202, 208, 249, 290, 310], "frequencies_at_zone_boundary_cm-1": {"q = (1, 0, 0)": [-65, 30, 40, 43, 52, 52, 71, 93, 108, 142, 146, 161, 168, 183, 198, 202, 204, 208, 260, 296, 310], "q = (1, 0, 1/2)": [-64, 25, 29, 42, 56, 62, 64, 91, 113, 136, 142, 160, 166, 184, 197, 200, 202, 208, 262, 291, 314], "q = (0, 0, 1/2)": [-64, 33, 36, 41, 50, 50, 69, 93, 107, 143, 144, 163, 166, 190, 198, 202, 208, 208, 245, 304, 312], "q = (1/2, 1/2, 0)": [-62, 70, 74, 76, 80, 89, 107, 118, 122, 140, 142, 147, 160, 173, 178, 203, 207, 241, 245, 287, 290], "q = (1/2, 1/2, 1/2)": [-61, 72, 74, 78, 79, 88, 105, 119, 120, 141, 142, 148, 162, 173, 178, 204, 206, 240, 247, 287, 291]}, "dispersion_cm-1": {"(ζ, 0, 0)": {"ζ = 0": [-67, 0, 0, 0, 60, 64, 68, 91, 114, 137, 143, 162, 175, 188, 194, 199, 202, 207, 253, 299, 310], "ζ = 1/4*": [-66, 13, 13, 22, 58, 63, 68, 91, 112, 138, 143, 161, 174, 188, 195, 200, 202, 208, 254, 299, 310], "ζ = 1/2": [-66, 23, 26, 37, 55, 60, 69, 92, 109, 141, 142, 161, 172, 186, 196, 201, 202, 208, 256, 298, 310], "ζ = 3/4*": [-65, 28, 36, 43, 53, 55, 70, 93, 108, 142, 144, 161, 169, 184, 197, 202, 203, 208, 259, 297, 310], "ζ = 1": [-65, 30, 40, 43, 52, 52, 71, 93, 108, 142, 146, 161, 168, 183, 198, 202, 204, 208, 260, 296, 310]}, "(0, ζ, 0)": {"ζ = 0": [0, 0, 0, 59, 59, 68, 91, 114, 135, 136, 143, 162, 164, 188, 194, 199, 207, 235, 249, 290, 310], "ζ = 1/4*": [37, 47, 62, 68, 83, 97, 114, 115, 119, 137, 145, 147, 163, 169, 183, 196, 206, 244, 247, 285, 298], "ζ = 1/2": [-62, 67, 76, 78, 83, 86, 107, 118, 122, 140, 142, 147, 160, 172, 178, 203, 207, 240, 247, 287, 291], "ζ = 3/4*": [52, 57, 62, 68, 81, 90, 110, 122, 123, 135, 140, 148, 157, 169, 178, 194, 209, 230, 255, 287, 299], "ζ = 1": [-65, 30, 40, 43, 52, 52, 71, 93, 108, 142, 146, 161, 168, 183, 198, 202, 204, 208, 260, 296, 310]}, "(0, 0, ζ)": {"ζ = 0": [-67, 0, 0, 0, 59, 64, 68, 91, 114, 137, 143, 162, 176, 188, 199, 202, 203, 207, 249, 305, 310], "ζ = 1/8*": [-66, 10, 13, 13, 57, 63, 69, 91, 113, 138, 143, 162, 174, 189, 199, 202, 204, 207, 248, 305, 310], "ζ = 1/4*": [-65, 20, 25, 27, 51, 59, 70, 92, 111, 140, 143, 162, 170, 190, 198, 202, 205, 208, 247, 305, 311], "ζ = 3/8*": [-64, 28, 36, 37, 48, 54, 70, 92, 108, 143, 143, 163, 167, 190, 198, 202, 207, 208, 246, 304, 312], "ζ = 1/2": [-64, 33, 36, 41, 50, 50, 69, 93, 107, 143, 144, 163, 166, 190, 198, 202, 208, 208, 245, 304, 312]}}, "density_of_states": {"bin_width_cm-1": 20, "percent_of_modes": [0, 4, 7, 11, 6, 9, 7, 10, 10, 8, 7, 2, 6, 0, 7, 2], "percent_imaginary": 1.7}, "mean_frequency_cm-1": null, "zero_point_energy_meV_per_atom": null, "vibrational_entropy_J_per_K_mol_atoms": null, "isochoric_heat_capacity_J_per_K_mol_atoms": null}, "structure": {"cell": {"a": 12.459, "b": 3.781, "c": 9.109, "beta": 125.78}, "sites": [["Ga", "4i", 0.3789, 0, 0.6026], ["Se", "2a", 0, 0, 0], ["Se", "4i", 0.1797, 0, 0.6031], ["Se", "4i", 0.4145, 0, 0.115]], "relaxed_in": "r²SCAN+rVV10", "starting_structure": "a calculated one from the Open Quantum Materials Database"}, "ground_state": {"method": "r²SCAN+rVV10", "program": "our DFT code", "energy_above_hull_meV_per_atom": 33, "magnetic_order": "none"}, "notes_on_the_results": {"notes": ["There are imaginary modes at 10 of the 14 wavevectors that were calculated. The lowest calculated mode is 67i cm⁻¹ at Γ. It has 100% of its kinetic energy on Se, and moves the atoms mostly along b. Se moves furthest. So the crystal would distort at 0 K, unless zero-point motion prevents it. Heat can make such a structure stable, which harmonic phonons can't show.", "The optical frequencies at Γ are without the shift of the longitudinal modes, which takes none above the highest.", "The sums over the modes don't count as values, since they need every mode to be real. With every imaginary mode, which is 1.7% of all, taken as a real one of the same size, the sums over the zone give a mean frequency of 149 cm⁻¹, a zero-point energy of 27.7 meV per atom, and at 298 K an entropy of 37.9 and a heat capacity of 23.7 J/(K·mol of atoms). The lowest gap in the spectrum runs from 262 to 284 cm⁻¹.", "The remaining notes are on the crystal's structure and ground state.", "An estimate puts this formula's other structure higher. It rests on a stored DFT result in our DFT code's r²SCAN+D4, shifted by a fit to the scale of our DFT code's r²SCAN+rVV10. Only the shift depends on a structure that a learned potential relaxed."]}, "run_times": {"this_property": ["Our DFT code, r²SCAN+rVV10 single point (7 atoms, 192 k-points): 19 s on 4 vCPUs (AMD EPYC).", "Our DFT code, r²SCAN+rVV10 single point, 52 runs: from 8 s (7 atoms, 192 k-points) to 28 s (14 atoms, 96 k-points) on 16 vCPUs (AMD EPYC), summing to 18 min.", "Our DFT code, r²SCAN+rVV10 single point, 82 runs: from 15 s (14 atoms, 96 k-points) to 74 s (28 atoms, 48 k-points) on 16 vCPUs, summing to 53 min.", "Our DFT code, r²SCAN DFPT permittivity and Born charges with their ground state (7 atoms, 108 k-points, further k-points of its own for the field's response): 2.9 min on 16 vCPUs (Intel Xeon).", "phonopy, phonon spectrum and thermal properties from given force constants (7 atoms): 2 s on 4 vCPUs (AMD EPYC).", "phonopy, phonon density of states from given force constants (7 atoms): 2 s on 4 vCPUs (AMD EPYC).", "phonopy, phonon dispersion from given force constants (7 atoms): 2 s on 4 vCPUs (AMD EPYC).", "Together these used 20 vCPU-hours."]}}